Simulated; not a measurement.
{"property": "core-level binding energies and their shifts (XPS)", "surface": "amorphous Al₂O₃ with 7.2 OH per nm²", "species": "Mo(NMe2)4 (tetrakis(dimethylamido)molybdenum), after a reaction on the surface. It has become C8H25MoN4 (with H from the slab, bonded to the surface's O). Within the slab 1 Al–O and 1 O–H bonds opened.", "structure_from": "r²SCAN+rVV10 in our DFT code relaxed it, after a search with a learned potential. That search was for the whole adsorbate and met this product on the way, so other products may lie lower, and the barrier to it wasn't calculated. In that functional it lies at -1.92 eV from the clean slab and the free adsorbate.", "series": ["Core levels of the products of the adsorption of compounds of Mo on amorphous Al₂O₃ with 7.2 OH per nm², changing the ligands", "Core levels of the products of the adsorption of Mo(NMe2)4 on hydroxylated amorphous oxides, changing the oxide"], "slab": "The slab was cut from a glass that the learned potential PET-MAD-S 1.6 quenched from the melt, and that r²SCAN+rVV10 relaxed to zero stress. Its lower part is held, and carries three split water molecules. That potential placed the water, and annealed the slab, and r²SCAN+rVV10 then chose among several forms. Here its cell has 36 Al, 61 O, 38 H, Mo, 8 C and 4 N in all, on 1.11 nm², which makes 0.90 of the added species per nm². This is one patch of 1.1 nm² of one glass, whose sites differ from each other and from other patches'. The clean face is metastable, as a rearranged form of a slab of 111 atoms lies about 1.0 eV lower in r²SCAN+rVV10.", "definition": "A binding energy is the energy that takes one electron out of that atom's core shell, with the other electrons relaxed and the nuclei held, as in the main line of an X-ray photoelectron spectrum (XPS). It counts from the clean face's vacuum level, with the substrate's own lines held where they are on the clean face, as spectra are aligned in practice. A measured spectrum counts from the sample's Fermi level, and so lies several eV lower, so it's the distances between the lines here, the substrate's included, that compare with one. A shift is this line less the other, so that a positive one is a higher binding energy. Its initial-state part is the change in the depth of the shell's Kohn–Sham level without a hole, and its final-state part is the rest, which is negative where the hole is better screened. Satellites, multiplets and vibrations are left out.", "method": "Plane-wave PAW DFT in VASP 6.6.1, in r²SCAN, HSE06 and PBEsol, all on that one structure, with a cutoff of 450 eV, real-space projectors, Gaussian smearing of 0.05 eV, the Γ point, and the Coulomb kernel cut off across the vacuum. The PAW files are Al_GW, O, H, Mo_sv, C and N_GW. Each energy is the difference of two self-consistent total energies, with and without the hole (ΔSCF). The hole is spherical and has no spin, and the rest of the core is frozen. The runs have no spin. The electron leaves the slab. Our own classical correction turns the thin slab, with a hole in every cell, into a thick solid with one hole. It treats the hole as a charge in a layered dielectric (after Komsa and Pasquarello, Phys. Rev. Lett. 110, 095505, 2013), whose permittivity is the slab's own answer to a field in r²SCAN. With a hole the bands' fillings are held, with few or no empty bands, so VASP's warnings of too few bands and of their order are expected. The energy is minimised until a step gains under 3 meV, or for at most 16 steps (twice, if those still gain over 30), in PBEsol from the ground state's orbitals, and then in each other functional from the last one's. That aims at the state which grows out of the ground state, though where the hole pulls an empty level down, electrons can drift into it. Charges are Bader's, from critic2, and count the hole's own. They're only a rough guide to a shift, since a hole makes its atom's basin swell, and the border between two atoms of one element moves easily. So a species' gain of Bader electrons overstates what the hole draws from the slab, most of all where its atom is bonded to the surface. A bond here is a distance within about 0.4 Å of the sum of two covalent radii.", "scale": "", "known_errors": "Our lab check was on OH, water and small molecules on oxides, half of them on TiO₂. r²SCAN missed 14 measured shifts between two lines of one element in one sample by 0.30 eV on average, or 11% of their mean size (HSE06 by 0.31 eV and PBEsol by 0.29 eV), and by 1.1 at most, and had the right sign in 14 of the 14 of 0.2 eV or more. It missed 4 distances between lines of unlike elements by 0.34 eV on average, or 0.16% (HSE06 by 0.26 eV and PBEsol by 0.53 eV), and by 0.5 at most. That met our own marks. It had no case like this one, with such a species on this sort of substrate, so these values' errors may be larger. A transition metal's own line in a compound is less sure: r²SCAN missed 6 measured shifts of Ti, Cr, Fe and Co between gases by 0.45 eV on average, or 18% (HSE06 by 0.30 eV). The scale of Mo and Al is set in a metallic crystal, and carries over to other materials less well. On such scales r²SCAN's binding energies of gases were off from measurements by -0.1 to +0.1 eV for Sn, -1.2 to -0.3 eV for Ti, -1.1 to -0.3 eV for Cr, +0.3 to +0.4 eV for Fe and +0.2 to +0.9 eV for Co (at most 0.3%), and no other element was tested. A distance between such a line and another element's has that error too, and shifts between like compounds should be surer. On the molecules by which we chose the PAW files, r²SCAN's shifts differed on average from those of all-electron PySCF, whose whole core relaxes, by 0.17 eV for Mo (3%; 4 molecules; 0.04 eV in the final-state part alone), 0.04 eV for N (1%; 8 molecules; 0.02 eV in the final-state part alone), 0.05 eV for C (1%; 10 molecules; 0.03 eV in the final-state part alone), 0.03 eV for O (2%; 8 molecules; 0.05 eV in the final-state part alone) and 0.15 eV for Al (6%; 6 molecules; 0.09 eV in the final-state part alone). In tests on a few insulators and semiconductors, a line moved by 0.03 eV on average and 0.16 at most with the holes twice as far apart, at the same coverage (21 holes, in PBEsol); by 0.03 eV on average and 0.10 at most with a thicker slab (9 holes, in PBEsol); by 0.01 eV on average and 0.08 at most with a finer k-mesh (15 holes, in PBEsol); by 0.03 eV on average and 0.13 at most with a cutoff of 600 eV and exact projectors (9 holes, in r²SCAN). Between our thin slabs of one compound, the distance of the substrate's own lines from each other varies by up to about 0.4 eV (0.7 in SrTiO₃). No shift of a surface species from a free molecule was checked against measurements, and such a one also has the error of the face's vacuum level. The lines are for this coverage, and include the field of the species in the other cells. In three PBEsol tests outside metals, a quarter of the coverage moved a line by 0.14 to 0.37 eV, or 14 to 27% of the species' change to the vacuum level. A line also depends on its structure: bonds 0.02 Å shorter moved one molecule's Hf 4f by 0.22 eV.", "substrate": {"about": "Its own lines are of a hole on one atom near the clean slab's middle, which is only 5 Å under its outermost atoms, moved by their initial-state shifts to the mean of that element's atoms there.", "binding_energy_eV": {"Al 2p3/2": {"r²SCAN": 79.2, "HSE06": 79.16, "PBEsol": 78.93}, "O 1s": {"r²SCAN": 536.03, "HSE06": 535.99, "PBEsol": 536.04}}, "standard_deviation_of_those_atoms'_levels_in_r²SCAN_eV": {"Al": 0.38, "O": 0.44}, "electronic_permittivity_in_the_slab's_middle_in_r²SCAN": 2.8, "change_of_the_vacuum_level_from_the_clean_face's_in_r²SCAN_eV": -1.29}, "lines": [{"line": "Mo 3d5/2", "atom": "Mo1", "which_is": "Mo in C8H25MoN4, bonded to 4 N, and to O of the surface", "atoms_like_it_with_itself": 1, "bond_lengths_ang": {"N": [1.92, 1.94, 1.99, 2.25], "surface O": [2.16]}, "height_over_the_clean_face's_outermost_heavy_atom_ang": 1.2, "binding_energy_eV": {"r²SCAN": 234.59, "HSE06": 235.16, "PBEsol": 234.24}, "shifts": [{"from": "free Mo(NMe2)4's Mo bonded to 4 N", "eV": {"r²SCAN": 1.09, "HSE06": 1.14, "PBEsol": 0.97}, "initial-state_part_in_r²SCAN_eV": 1.88, "final-state_part_in_r²SCAN_eV": -0.79}], "in_r²SCAN": {"bader_charge_without_and_with_the_hole_e": [1.88, 1.67], "species'_gain_of_bader_electrons_with_the_hole": 0.18, "correction_for_the_hole's_images_already_included_eV": 3.23}}, {"line": "N 1s", "atom": "N2", "which_is": "N in C8H25MoN4, bonded to H, 2 C and Mo", "atoms_like_it_with_itself": 1, "bond_lengths_ang": {"H": [1.04], "C": [1.47, 1.47], "Mo": [2.25]}, "hydrogen_bonds": ["donated to O, 1.77 Å from the H"], "height_over_the_clean_face's_outermost_heavy_atom_ang": 0.2, "binding_energy_eV": {"r²SCAN": 404.92, "HSE06": 405.05, "PBEsol": 404.93}, "shifts": [{"from": "free Mo(NMe2)4's N bonded to 2 C and Mo", "eV": {"r²SCAN": 1.85, "HSE06": 1.91, "PBEsol": 1.67}, "initial-state_part_in_r²SCAN_eV": 2.06, "final-state_part_in_r²SCAN_eV": -0.21}], "in_r²SCAN": {"bader_charge_without_and_with_the_hole_e": [-1.23, -1.24], "species'_gain_of_bader_electrons_with_the_hole": 0.11, "correction_for_the_hole's_images_already_included_eV": 3.11}}, {"line": "C 1s", "atom": "C3", "which_is": "C in C8H25MoN4, bonded to 3 H and N", "atoms_like_it_with_itself": 8, "bond_lengths_ang": {"H": [1.09, 1.1, 1.1], "N": [1.46]}, "height_over_the_clean_face's_outermost_heavy_atom_ang": 3.6, "binding_energy_eV": {"r²SCAN": 291.25, "HSE06": 291.32, "PBEsol": 291.15}, "shifts": [{"from": "free Mo(NMe2)4's C bonded to 3 H and N", "eV": {"r²SCAN": 0.67, "HSE06": 0.69, "PBEsol": 0.6}, "initial-state_part_in_r²SCAN_eV": 1.31, "final-state_part_in_r²SCAN_eV": -0.64}], "in_r²SCAN": {"bader_charge_without_and_with_the_hole_e": [0.39, -0.8], "species'_gain_of_bader_electrons_with_the_hole": 0.11, "range_of_the_like_atoms'_initial-state_shifts_from_this_one_eV": [-0.49, 0.2], "correction_for_the_hole's_images_already_included_eV": 3.4}}, {"line": "N 1s", "atom": "N4", "which_is": "N in C8H25MoN4, bonded to 2 C and Mo", "atoms_like_it_with_itself": 1, "bond_lengths_ang": {"C": [1.46, 1.46], "Mo": [1.99]}, "hydrogen_bonds": ["accepted from O, 2.09 Å from the H"], "height_over_the_clean_face's_outermost_heavy_atom_ang": 1.0, "binding_energy_eV": {"r²SCAN": 403.51, "HSE06": 403.57, "PBEsol": 403.62}, "shifts": [{"from": "free Mo(NMe2)4's N bonded to 2 C and Mo", "eV": {"r²SCAN": 0.44, "HSE06": 0.43, "PBEsol": 0.36}, "initial-state_part_in_r²SCAN_eV": 1.24, "final-state_part_in_r²SCAN_eV": -0.8}], "in_r²SCAN": {"bader_charge_without_and_with_the_hole_e": [-1.21, -1.16], "species'_gain_of_bader_electrons_with_the_hole": 0.11, "correction_for_the_hole's_images_already_included_eV": 3.18}}, {"line": "N 1s", "atom": "N5", "which_is": "N in C8H25MoN4, bonded to 2 C and Mo", "atoms_like_it_with_itself": 2, "bond_lengths_ang": {"C": [1.45, 1.46], "Mo": [1.94]}, "height_over_the_clean_face's_outermost_heavy_atom_ang": 2.6, "binding_energy_eV": {"r²SCAN": 403.91, "HSE06": 403.98, "PBEsol": 404.03}, "shifts": [{"from": "free Mo(NMe2)4's N bonded to 2 C and Mo", "eV": {"r²SCAN": 0.84, "HSE06": 0.84, "PBEsol": 0.77}, "initial-state_part_in_r²SCAN_eV": 1.62, "final-state_part_in_r²SCAN_eV": -0.78}], "in_r²SCAN": {"bader_charge_without_and_with_the_hole_e": [-1.16, -1.16], "species'_gain_of_bader_electrons_with_the_hole": 0.16, "range_of_the_like_atoms'_initial-state_shifts_from_this_one_eV": [0.0, 0.09], "correction_for_the_hole's_images_already_included_eV": 3.26}}, {"line": "O 1s", "atom": "O6", "which_is": "surface O bonded to H and Al, and to Mo of the species", "atoms_like_it_with_itself": 1, "bond_lengths_ang": {"H": [0.96], "Al": [1.89], "species Mo": [2.16]}, "height_over_the_clean_face's_outermost_heavy_atom_ang": -0.5, "binding_energy_eV": {"r²SCAN": 536.82, "HSE06": 536.86, "PBEsol": 536.83}, "shifts": [{"from": "the substrate's own line", "eV": {"r²SCAN": 0.79, "HSE06": 0.87, "PBEsol": 0.78}, "initial-state_part_in_r²SCAN_eV": 0.65, "final-state_part_in_r²SCAN_eV": 0.14}], "in_r²SCAN": {"bader_charge_without_and_with_the_hole_e": [-1.36, null], "correction_for_the_hole's_images_already_included_eV": 3.09}}, {"line": "Al 2p3/2", "atom": "Al7", "which_is": "surface Al bonded to 4 O", "atoms_like_it_with_itself": 1, "bond_lengths_ang": {"O": [1.74, 1.79, 1.8, 1.8]}, "height_over_the_clean_face's_outermost_heavy_atom_ang": -3.1, "binding_energy_eV": {"r²SCAN": 79.45, "HSE06": 79.43, "PBEsol": 79.2}, "shifts": [{"from": "the substrate's own line", "eV": {"r²SCAN": 0.25, "HSE06": 0.27, "PBEsol": 0.27}, "initial-state_part_in_r²SCAN_eV": 0.16, "final-state_part_in_r²SCAN_eV": 0.09}], "in_r²SCAN": {"bader_charge_without_and_with_the_hole_e": [2.48, 2.93], "correction_for_the_hole's_images_already_included_eV": 2.9}}, {"line": "O 1s", "atom": "O8", "which_is": "surface O bonded to 2 Al", "atoms_like_it_with_itself": 1, "bond_lengths_ang": {"Al": [1.7, 1.72]}, "height_over_the_clean_face's_outermost_heavy_atom_ang": -4.8, "binding_energy_eV": {"r²SCAN": 534.75, "HSE06": 534.7, "PBEsol": 534.79}, "shifts": [{"from": "the substrate's own line", "eV": {"r²SCAN": -1.28, "HSE06": -1.29, "PBEsol": -1.25}, "initial-state_part_in_r²SCAN_eV": -1.16, "final-state_part_in_r²SCAN_eV": -0.12}], "in_r²SCAN": {"bader_charge_without_and_with_the_hole_e": [-1.64, -0.91], "correction_for_the_hole's_images_already_included_eV": 2.86}}, {"line": "O 1s", "atom": "O9", "which_is": "surface O bonded to 2 Al", "atoms_like_it_with_itself": 1, "bond_lengths_ang": {"Al": [1.74, 1.79]}, "hydrogen_bonds": ["accepted from N, 1.77 Å from the H"], "height_over_the_clean_face's_outermost_heavy_atom_ang": -2.4, "binding_energy_eV": {"r²SCAN": 535.33, "HSE06": 535.3, "PBEsol": 535.39}, "shifts": [{"from": "the substrate's own line", "eV": {"r²SCAN": -0.7, "HSE06": -0.69, "PBEsol": -0.65}, "initial-state_part_in_r²SCAN_eV": -0.43, "final-state_part_in_r²SCAN_eV": -0.27}], "in_r²SCAN": {"bader_charge_without_and_with_the_hole_e": [-1.62, -0.92], "correction_for_the_hole's_images_already_included_eV": 2.94}}], "agreement_of_the_functionals": {"shifts_whose_sign_they_agree_on": 9, "shifts_whose_sign_they_disagree_on": 0, "their_mean_span": "0.09 eV, or 11% of the shifts' mean size"}, "clean_face's_top_atoms'_binding_energies_in_r²SCAN_eV": ["O bonded to H and 2 Al, 1.3 Å deep: 537.32", "O bonded to H and 2 Al, 2.4 Å deep: 537.54", "Al bonded to 5 O, 1.4 Å deep: 79.40", "Al bonded to 5 O, 3.2 Å deep: 79.84", "O bonded to H and Al, 0.0 Å deep: 536.31", "O bonded to H and Al, 0.5 Å deep: 537.19", "O bonded to H and 3 Al, 2.9 Å deep: 537.35", "Al bonded to 6 O, 2.8 Å deep: 79.67", "O bonded to 3 Al, 2.8 Å deep: 535.97", "O bonded to 3 Al, 2.8 Å deep: 536.76", "Al bonded to 4 O, 3.0 Å deep: 79.31", "O bonded to 2 Al, 2.5 Å deep: 535.84"], "structure": {"about": "In Å, with z along the outward normal. The atoms with lines are numbered, and the rest of the species and the slab's nearest atoms follow.", "cell_ang": [[10.363, 0.0, 0.0], [-0.074, 10.699, 0.0], [0.0, 0.0, 26.0]], "atoms": ["Mo1 0.00 0.00 0.00", "N2 0.85 1.81 -1.04", "C3 1.29 -1.31 2.32", "N4 -1.26 -1.52 -0.23", "N5 -0.77 1.17 1.34", "O6 0.89 -0.83 -1.78", "Al7 2.65 1.73 -4.30", "O8 4.89 1.93 -6.09", "O9 1.24 0.94 -3.67", "H 1.11 1.41 -1.96", "N 1.48 -0.72 1.00", "C 2.80 -1.05 0.49", "H 2.03 -0.94 3.03", "H 1.40 -2.41 2.27", "H 0.29 -1.08 2.69", "H 3.04 -0.50 -0.41", "H 2.91 -2.13 0.29", "H 3.57 -0.79 1.24", "C -2.49 -1.57 0.56", "C -0.93 -2.87 -0.68", "H -2.78 -0.59 0.91", "H -2.36 -2.22 1.44", "H -3.31 -1.99 -0.04", "H -1.74 -3.29 -1.30", "H -0.01 -2.87 -1.26", "H -0.80 -3.53 0.19", "C 2.03 2.43 -0.43", "C -0.18 2.82 -1.33", "H 1.81 2.73 0.59", "H 2.86 1.72 -0.42", "H 2.32 3.32 -1.00", "H -0.51 3.30 -0.41", "H -1.05 2.34 -1.79", "H 0.20 3.59 -2.00", "C -2.06 1.81 1.12", "C -0.11 1.78 2.49", "H -2.46 1.55 0.14", "H -2.01 2.90 1.15", "H -2.79 1.48 1.88", "H 0.87 1.33 2.65", "H -0.71 1.63 3.40", "H 0.02 2.86 2.36", "H 1.76 -1.21 -1.64", "Al 3.66 1.05 -6.87", "Al 5.71 3.39 -6.48", "Al 0.52 -0.71 -3.63", "O 2.64 3.49 -3.98", "O 2.16 1.50 -6.02", "O 4.16 0.90 -3.78", "H -3.69 0.51 -1.18", "H -1.38 -1.07 -2.27", "H 4.22 3.55 -2.22", "Al 0.28 1.28 -5.79", "H -4.17 -1.46 -2.27", "H -2.56 5.10 -0.94", "O 0.33 -5.33 -3.71", "O 0.44 -0.58 -5.51", "O 1.21 -2.51 -3.69", "O -2.80 4.22 -1.22", "H -1.08 -5.83 -3.83", "O -3.83 -2.32 -2.60", "O -1.29 -1.03 -3.25", "O -1.74 -3.54 -3.97", "O 4.03 -0.68 -6.36", "O 7.45 2.98 -6.32", "O 5.22 4.62 -5.34"]}, "run_times": ["the ground state of a slab in VASP, in PBEsol and then r²SCAN and then HSE06, with its answer to a field (148 atoms): 1,877 s on 16 vCPUs (AMD EPYC).", "a core hole of a slab in VASP, in PBEsol and then r²SCAN and then HSE06, 9 runs (148 atoms): 548 to 1,051 s each on 16 vCPUs (AMD EPYC, Intel Xeon)."]}